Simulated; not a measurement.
{"formula": "CdSnAs2", "space_group": "I-42d", "property": "sound speeds, the Debye temperature, and rough estimates of the thermal conductivity", "method": {"name": "Christoffel's equation for sound, starting from the crystal as relaxed in AM05", "program": "VASP 6.6.1", "run_in": "AM05", "by_quantity": ["Debye temperature, longitudinal speed of sound, transverse speed of sound: AM05, from the elastic constants"], "in_general": "The elastic constants, from strained cells in the ground state's own method, give the speeds and the Debye temperature. Cahill's model gives the conductivity of a glass, and Slack's formula a rough one for the crystal, with no scattering calculated and the anharmonicity guessed from Poisson's ratio. In our test on 51 measured crystals, with r²SCAN's elastic constants, Slack's was typically off by a factor of 2.6, either way. The ground state's own program gives the stresses. Our own scripts fit the elastic constants to them, and apply the published formulas."}, "values": {"longitudinal_sound_speed_of_a_polycrystal_in_km/s": 3.9, "shear_sound_speed_of_a_polycrystal_in_km/s": 2.11, "Debye_mean_of_the_sound_speeds_in_km/s": 2.33, "highest_sound_speed_in_any_direction_in_km/s": 4.15, "lowest_sound_speed_in_any_direction_in_km/s": 1.68, "acoustic_impedance_of_a_polycrystal_in_MRayl": 21.9, "Debye_temperature_from_the_elastic_constants_in_K": 228, "least_lattice_thermal_conductivity_at_300_K_by_Cahill's_model_in_W/(m_K)": 0.47, "lattice_thermal_conductivity_at_300_K_by_Slack's_formula_in_W/(m_K)": 3.0}, "structure": {"cell": {"a": 6.121, "c": 12.025}, "sites": [["Cd", "4a", 0, 0, 0], ["Sn", "4b", 0, 0, 0.5], ["As", "8d", 0.2517, 0.25, 0.125]], "relaxed_in": "AM05", "starting_structure": "a calculated one from the Materials Project"}, "notes_on_the_results": {"notes": ["Sound, from the elastic constants by VASP's AM05: in a polycrystal 3.90 km/s lengthwise and 2.11 in shear, from a bulk modulus of 52.1 GPa, a shear modulus of 24.9 GPa and a density of 5.62 g/cm³. Its acoustic impedance is 21.9 MRayl.", "The three waves' speeds in km/s are 3.63, 2.45 and 2.43 along a; 3.59, 2.45 and 2.45 along c. Over all directions they range from 1.68 to 4.15.", "Debye temperature: 228 K, from a mean speed of 2.33 km/s, which is over the single crystal's directions and weights the slowest waves most.", "Cahill's model gives 0.47 W/(m K) at 300 K for the conductivity that its lattice would have as a glass, which is roughly the least that it could have.", "Slack's formula gives 3 W/(m K) at 300 K, for 8 atoms in the primitive cell and a Grüneisen parameter of 1.73, which is only guessed from Poisson's ratio, 0.29. No scattering of phonons was calculated."]}, "run_times": {"this_calculation": ["The learned potential PET-OMat, finite-difference Hessian to precondition DFT's relaxation, 4 runs (8 atoms): 8 to 9 s each on 4 vCPUs (AMD EPYC), summing to 35 s.", "VASP, AM05 relaxation in a fixed cell for the elastic constants, 4 runs (8 atoms, 11×11×11 k-mesh, 3 steps): 8.7 to 29 min each on 16 vCPUs, summing to 75 min.", "Together these used 20 vCPU-hours."]}}